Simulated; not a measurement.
{"formula": "K2W(O2)4", "space_group": "R-3c", "property": "refractive index and optical absorption", "method": {"name": "r²SCAN by independent particles, moved to HSE06's gap, without excitons, local fields, phonons or spin–orbit coupling", "program": "dft", "known_error": "In our tests on 54 crystals with direct gaps over 1.2 eV, it missed the refractive index measured below the gap by 3% on average, while Abbe numbers were about a quarter too high, and absorption near the edge was often only half the measured."}, "notes": ["If p, d or f levels of W form a band edge, spin–orbit coupling mixes them, which can brighten a weak or forbidden transition, though not one that parity forbids.", "The onsets share the error of HSE06's gap. In our tests on 35 oxides of early transition metals to which it gave over 4 eV, HSE06's gap was always wider than the measured one, mostly an edge of absorption, by 1.0 eV on average.", "Coordinates of k are in the reciprocal axes of the conventional cell.", "The remaining notes are on the crystal's structure and ground state.", "The gap in r²SCAN is typically 20 to 30% too narrow, by our tests."], "structure": {"cell": {"a": 11.588, "c": 25.393}, "sites": [["K", "6b", 0, 0, 0], ["K", "12c", 0, 0, 0.1665], ["K", "18e", 0.3527, 0, 0.25], ["W", "18e", 0.6817, 0, 0.25], ["O", "36f", 0.0189, 0.1824, 0.4072], ["O", "36f", 0.0354, 0.2523, 0.8156], ["O", "36f", 0.0575, 0.2359, 0.0452], ["O", "36f", 0.0884, 0.514, 0.3756]], "relaxed_in": "r²SCAN", "starting_structure": "a measured one from the Crystallography Open Database"}, "values": {"refractive_index_at_long_wavelengths": 1.72, "electronic_permittivity": 2.97, "refractive_index_at_589_nm": 1.75, "birefringence_at_long_wavelengths": 0.006, "birefringence_at_589_nm": 0.005, "abbe_number": 38, "onset_of_direct_absorption_at_1_per_μm_eV": 4.38, "onset_above_band_gap_eV": 0.09, "onset_of_direct_absorption_at_10_per_μm_eV": 4.54, "direct_absorption_at_589_nm_per_μm": 0, "efficiency_of_an_ideal_solar_cell_0.5_μm_thick_by_direct_absorption_percent": 0.0}, "ground_state": {"method": "r²SCAN", "program": "dft", "energy_above_hull_meV_per_atom": 280, "magnetic_order": "none"}, "notes_on_the_results": {"notes": ["Every transition is moved up by 1.35 eV, which makes the least direct gap 4.30 eV, as in HSE06. That is also its band gap, to within 0.02 eV.", "The transition across r²SCAN's least direct gap, at the zone-boundary point k = (0, 0.5, 1), is forbidden or nearly so: its Kane energy 2|p|²/m is under 0.01 eV. The first transition at that point whose mean Kane energy is 1 eV or more lies 2.15 eV higher.", "The polarisations' onsets lie close together: their spread, from where one reaches 1 per μm to where all do, is 0.06 eV.", "Up to 11 eV, the mean ε₂, smoothed by 0.1 eV, has 7 peaks, of which the lowest in energy and the most prominent are 1.4 at 4.6 eV, 2.0 at 6.4 eV, 4.2 at 8.6 eV and 4.1 at 9.4 eV."]}, "run_times": {"this_property": ["HSE06 single point with band energies (66 atoms, 2×2×2 k-mesh, bands at 1 k-point): 49 s on 32 vCPUs (Intel Xeon).", "r²SCAN single point with independent-particle optics (66 atoms, 3×3×3 k-mesh, 475 bands, k·p interpolation between the k-points): 96 s on 16 vCPUs (Intel Xeon).", "r²SCAN single point with independent-particle optics (66 atoms, 3×3×3 k-mesh, 1 k-point for the optics, 135 empty bands): 76 s on 16 vCPUs (Intel Xeon).", "Together these used 72 vCPU-minutes."]}}